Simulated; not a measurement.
{"formula": "Bi2GeTe4", "space_group": "R-3m", "property": "dielectric response", "method": {"name": "r²SCAN perturbation theory for the field, and r²SCAN+rVV10 finite displacements for the vibrations, at 0 K", "program": "dft", "known_error": "In our tests of r²SCAN on salts of Pb or Bi, without spin–orbit coupling, the static permittivity was typically 17% from the measured one and up to 68% (12 crystals), and the electronic permittivity was typically 26% too low where it was over 10 (6 crystals)."}, "notes": ["The indices and the reflectance, at normal incidence, hold well below the gap and above the vibrations, and the polarisability is by Clausius and Mossotti's relation. A single permittivity is a mean over directions, and the single index and the reflectance follow from the mean electronic permittivity. The principal indices are listed lowest first, and the birefringence is their spread.", "Tensors have x along a and y in the plane of a and b, and a Born tensor is that of the atom at its site's listed position, with a row for each direction of the field. An element's sites are numbered in the structure's order.", "The listed frequencies are harmonic, at Γ and transverse, with each degenerate set given once. Stability away from Γ wasn't calculated.", "The remaining notes are on the crystal's structure and ground state.", "Without spin–orbit coupling, the gap in r²SCAN+rVV10 of a compound of Pb, Bi or Po can be far wider than the real one, as it is in PbTe and Bi₂Te₃.", "With spin–orbit coupling a gap in r²SCAN+rVV10 is usually too narrow, so it needn't be nearer the real one than the gap without."], "caution": "Some of these results are doubtful; see the notes after them.", "values": {"static_permittivity": 421, "electronic_permittivity": 29.5, "ionic_permittivity": 392, "refractive_index": 5.43, "principal_refractive_indices": [4.69, 5.761, 5.761], "birefringence": 1.071, "reflectance_below_the_gap": 0.475, "electronic_polarisability_Å3_per_formula_unit": 49.1, "static_permittivity_tensor": [[615, 0, 0], [0, 615, 0], [0, 0, 32.5]], "electronic_permittivity_tensor": [[33.2, 0, 0], [0, 33.2, 0], [0, 0, 22.0]], "born_charges_e": [{"site": "Bi", "mean": 6.47, "tensor": [[7.8, 0, 0], [0, 7.8, 0], [0, 0, 3.82]]}, {"site": "Ge", "mean": 6.46, "tensor": [[7.89, 0, 0], [0, 7.89, 0], [0, 0, 3.61]]}, {"site": "Te1", "mean": -3.73, "tensor": [[-4.9, 0, 0], [0, -4.9, 0], [0, 0, -1.38]]}, {"site": "Te2", "mean": -5.97, "tensor": [[-6.84, 0, 0], [0, -6.84, 0], [0, 0, -4.24]]}], "infrared_active_frequencies_cm-1": [31, 60, 83, 111, 129, 153], "permittivity_that_each_adds": [387, 0.78, 1.34, 0.02, 2.09, 0.06], "other_optical_frequencies_cm-1": [30, 47, 99, 107, 117, 149], "highest_polar_longitudinal_frequency_cm-1": 155}, "measured": ["Measured: highest zone-centre phonon 152 cm⁻¹ (single crystal, 300 K, Raman scattering).", "Measured: highest zone-centre phonon 159.8 cm⁻¹ (single crystal, 4 K, Raman scattering)."], "structure": {"cell": {"a": 4.335, "c": 41.924}, "sites": [["Bi", "6c", 0, 0, 0.4225], ["Ge", "3a", 0, 0, 0], ["Te", "6c", 0, 0, 0.1308], ["Te", "6c", 0, 0, 0.294]], "relaxed_in": "r²SCAN+rVV10", "starting_structure": "a calculated one from the Materials Project"}, "ground_state": {"method": "r²SCAN+rVV10", "program": "dft", "energy_above_hull_meV_per_atom": 22, "magnetic_order": "none"}, "notes_on_the_results": {"notes": ["Of the 392 that the ions add to the mean permittivity, 387 comes from the vibration at 31 cm⁻¹ (kinetic energy 46% Te, 28% Ge and 25% Bi). The polar vibrations' mean frequency, weighted by what each adds and taken over inverse squares, is 31 cm⁻¹.", "The lowest optical vibration's kinetic energy is 71% Bi and 29% Te, and the highest one's 44% Ge, 33% Te and 24% Bi.", "Spin–orbit coupling closes the gap in r²SCAN+rVV10, so these values, which leave it out, may be far off.", "With so narrow a gap the electronic permittivity can be far off.", "The structure's symmetry forbids piezoelectricity."]}, "run_times": {"this_property": ["r²SCAN+rVV10 finite-difference Γ-point phonons with their ground state, 2 runs (7 atoms): 2.7 min (98 k-points) and 5.1 min (432 k-points) on 16 vCPUs (Intel Xeon).", "r²SCAN DFPT permittivity and Born charges with their ground state (7 atoms, 98 k-points, 864-point k-mesh for the field's response in a reduced basis): 6.4 min on 16 vCPUs (AMD EPYC).", "Together these used 3.8 vCPU-hours."]}}